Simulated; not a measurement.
{"formula": "Mn(HSO4)2", "space_group": "P2_1/c", "property": "magnetic ground state among collinear orders", "method": {"name": "r²SCAN+U (U = 1.7 eV on Mn)", "program": "dft", "known_error": "On oxides and halides with a U in our tests, it told rightly whether a magnet has a net moment or is an antiferromagnet in 158 of 184, missed measured ordered moments by 0.3 μB on average, and gave an order to 10 of 11 that really have none. Its competing phases and elements may have used one too. Put on one zero, their energies agreed within 0.13 meV per atom in nine of ten, but about one magnetic run in fifty ended in another state."}, "notes": ["The moments are spins alone, and a site's is that within a sphere whose radius is about 0.4 of its atom's shortest bond.", "In our tests on oxides of divalent Mn or Ni, the gap in r²SCAN with a U was mostly too narrow, by up to 1.8 eV."], "caution": "Some of these results are doubtful; see the notes after them.", "structure": {"cell": {"a": 5.043, "b": 8.433, "c": 8.273, "beta": 116.54}, "sites": [["Mn", "2a", 0, 0, 0], ["H", "4e", 0.4341, 0.0166, 0.6514], ["S", "4e", 0.3367, 0.6788, 0.2751], ["O", "4e", 0.0841, 0.6254, 0.3008], ["O", "4e", 0.3055, 0.6549, 0.7171], ["O", "4e", 0.3342, 0.5871, 0.1104], ["O", "4e", 0.38, 0.1507, 0.0682]], "relaxed_in": "r²SCAN+U (U = 1.7 eV on Mn)", "starting_structure": "a calculated one from the Materials Project"}, "values": {"magnetic_order": "antiferromagnetic", "kind_of_order_is_decided_in_this_method": true, "net_moment_μB_per_formula_unit": 0.0, "site_moments_μB": {"Mn": [4.29, -4.29]}, "list_of_orders": [{"order": "spins opposed in all of the Mn–Mn pairs at 5.04 Å and none at 5.91 Å", "energy_meV_per_magnetic_atom": -2.7}, {"order": "the ground state's order (spins opposed in none of the Mn–Mn pairs at 5.04 Å and all at 5.91 Å)", "energy_meV_per_magnetic_atom": -2.7}, {"order": "spins opposed in all of the Mn–Mn pairs at 5.04 Å and half at 5.91 Å", "energy_meV_per_magnetic_atom": -1.7}, {"order": "spins opposed in none of the Mn–Mn pairs at 5.04 Å and half at 5.91 Å", "energy_meV_per_magnetic_atom": -1.3}, {"order": "parallel spins", "energy_meV_per_magnetic_atom": 0}]}, "ground_state": {"method": "r²SCAN+U", "program": "dft", "energy_above_hull_meV_per_atom": 0}, "notes_on_the_results": {"notes": ["By their coarse meshes of k-points, the list's energies can be several meV off.", "Spins are parallel out to 5.04 Å, and opposed in all of the Mn–Mn pairs at 5.91 Å and in all at 6.46 Å. The spins form alternating (010) layers, 4.2 Å apart.", "This is the lowest state found from six collinear starts. The list's distances and energies, per Mn, are from rougher runs with fewer k-points, on the structure relaxed from parallel spins. With the full k-points, and relaxed only where that promised a gain, this state lies 2.7 meV per Mn below parallel spins. Relaxing this order promised next to no gain, so its structure is the one to which the parallel start relaxed. The list leaves out further states, from −0.7 up."]}}